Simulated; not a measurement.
{"title": "Diffusion of In through Mo₃Si, by Mo vacancies", "series": ["Guests in Mo₃Si, on the Mo site", "In in silicides, on a metal's site"], "method": "Plane-wave PAW DFT in our DFT code, in a neutral periodic cell of the ideal crystal, of fixed size, at 0 K, with no zero-point energy or spin–orbit coupling. The learned potential PET-MAD-S 1.6 proposed starting structures, and gives none of the values. r²SCAN relaxed them with quicker settings: a 2×2×2 k-mesh, a smearing of 0.2 eV, coarser grids, larger cores for a host's late metals, and plane waves that fade out around 390 eV. r²SCAN's energies are single points at those structures, on a 5×5×5 mesh (interpolated from a coarser one) with that cutoff at 450 eV and a search for lower electronic and magnetic states, and are extrapolated from a smearing of 0.1 eV to none. PBEsol, RPBE and optB86b-vdW gave single points on the coarse mesh, with spin only where r²SCAN has moments and with those structures stretched to each one's own lattice, and take r²SCAN's correction for the mesh.", "search": "The potential found 11 forms and tried 101 paths between them. r²SCAN then made 15 relaxations, screened the saddles that could matter by single points, and made 12 climbing-image elastic bands, from bent starts. No saddle's vibrations were calculated. The search allows one vacancy, within 4.6 Å of the guest, and at most one host atom on a wrong site, so it leaves out clusters of vacancies. This is diffusion through the perfect lattice, while in a real film grain boundaries are often much faster.", "definitions": "The migration barrier is the highest saddle of the lowest path found on which the guest can travel without end, over the defect's lowest form. The pair has to travel as a whole, so the vacancy must also get round the guest, or leave it and come back. A binding energy is positive where the two attract. The activation energies are the highest saddle over the lone guest on its site, with and without the cost of making the vacancy, and hold at low temperature while few guests are paired. But where a vacancy costs less than the binding energy, most guests on these sites are paired in equilibrium, so the one with equilibrium vacancies counts from the pair, and equals the migration barrier. Clusters aren't allowed for. A guest that prefers another sort of site has to pay that difference too. A removed host atom goes to a reservoir at either of two limits. Each is where the host meets that pure element (body-centred cubic Mo; diamond-cubic Si) or, if that comes first, where the other element's vacancies cost nothing. Each method has its own limits, which are named as in r²SCAN. These are outer bounds, which ignore antisites, the host's other compounds and any that the guest would form. A relaxation volume is by how much the defect would swell a free crystal, and directions are on the conventional cell's three axes.", "known_errors": "Against measurements, the main method's activation energies with equilibrium vacancies, taken at a pure element's chemical potential or midway between the two and not at these records' narrower limits, were 51% off on average (2.25 eV, and at worst 101% too high, for Mo in MoSi₂) for 10 cases in TiC, ZrC, NbC, NiAl, MoSi₂, TiSi₂, CoSi₂ and TiN, and 9 were too high. That misses our mark for the values. The other functionals erred alike. The cell's size and the search's limits explain a part. The rest, which wasn't tested, is probably that real samples are off stoichiometry, and diffuse by clusters of defects or along boundaries. So diffusion in a real film may be many decades faster. The barrier wasn't checked apart from the other terms. In tests, a final mesh 1.6 times as dense moved 9 barriers by 0.01 eV on average (0.4% of their size, and 0.03 eV at most), and 21 vacancies' formation energies by 0.03 eV on average (1.4% of their size, and 0.13 eV at most). Cells of twice the size moved 14 barriers by 0.09 eV on average (3.0% of their size, and 0.39 eV at most), and 12 vacancies' formation energies by 0.07 eV on average (2.3% of their size, and 0.29 eV at most). VASP in our DFT code's place moved 7 barriers by 0.01 eV on average (0.3% of their size, and 0.02 eV at most), and 4 vacancies' formation energies by 0.01 eV on average (0.3% of their size, and 0.02 eV at most). The search can miss a lower path or form. Of 53 routes that a test searched again, twice as hard and with other potentials, 4 ended with a saddle or a resting form over 0.1 eV lower, and 2 with one that much higher, by up to 23% of the barrier. Binding energies are less sure in proportion. The denser mesh moved 7 of them by 0.03 eV on average (9% of their size, and 0.06 eV at most), and the larger cells moved 10 by 0.04 eV (10%, and 0.14 eV at most).", "doubts": ["Some of these results are doubtful; see the notes after them."], "host": {"name": "Mo₃Si", "structure": "Cr₃Si type (A15)", "space_group": "Pm-3n (223)", "r²SCAN lattice constants, Å": [4.884, 4.884, 4.884], "r²SCAN bulk modulus, GPa": 264, "supercell": "128 sites, at least 13.81 Å from their images", "formation energy, eV per atom": {"r²SCAN": -0.33, "PBEsol": -0.37, "RPBE": -0.31, "optB86b-vdW": -0.31}, "r²SCAN mean Bader charges, e": {"Mo": 0.21, "Si": -0.62}, "r²SCAN chemical potentials, in eV from the pure elements'": {"Mo-rich": {"Mo": 0.0, "Si": -1.32}, "Si-rich": {"Mo": -0.44, "Si": 0.0}}}, "values": {"migration barrier, eV": {"r²SCAN": 3.54, "PBEsol": 3.5, "RPBE": 3.26, "optB86b-vdW": 3.34}, "vacancy's formation energy, eV": {"against pure Mo": {"r²SCAN": 2.22, "PBEsol": 2.33, "RPBE": 2.03, "optB86b-vdW": 2.16}, "Mo-rich": {"r²SCAN": 2.22, "PBEsol": 2.33, "RPBE": 2.03, "optB86b-vdW": 2.16}, "Si-rich": {"r²SCAN": 1.78, "PBEsol": 1.83, "RPBE": 1.62, "optB86b-vdW": 1.75}}, "activation energy with equilibrium vacancies, eV": {"Mo-rich": {"r²SCAN": 4.13, "PBEsol": 4.15, "RPBE": 3.67, "optB86b-vdW": 3.85}, "Si-rich": {"r²SCAN": 3.69, "PBEsol": 3.65, "RPBE": 3.26, "optB86b-vdW": 3.44}}, "binding energy of the lowest pair, eV": {"r²SCAN": 1.63, "PBEsol": 1.68, "RPBE": 1.62, "optB86b-vdW": 1.66}, "activation energy at a fixed concentration of vacancies, eV": {"r²SCAN": 1.91, "PBEsol": 1.82, "RPBE": 1.64, "optB86b-vdW": 1.68}, "r²SCAN binding energy of a pair 4.57 Å apart, partly with the quicker settings, eV": 0.15, "the path's highest hop that moves the guest": {"in which": "an atom of Si moves 3.05 Å and the guest moves 2.48 Å", "its top over the lowest pair, eV": {"r²SCAN": 3.19, "PBEsol": 3.11, "RPBE": 2.97, "optB86b-vdW": 3.01}}, "directions": "That barrier is for travel in all three dimensions.", "agreement": "r²SCAN, PBEsol, RPBE and optB86b-vdW put the migration barrier from 3.26 to 3.54 eV, a spread of 8% of r²SCAN's value."}, "rates": {"about": "Each is log₁₀ of a rate in s⁻¹, as ν exp(−E/kT) with that functional's energy. ν is 4.5 THz, the frequency in a sine-shaped well of the limiting hop's r²SCAN height, length and mass. That leaves out the entropy and the number of equivalent hops, which can add two or more decades, and an error of 0.1 eV is 0.75 decades at 400 °C.", "one pair's passages over the highest saddle": {"100 °C": {"r²SCAN": -35.2, "PBEsol": -34.6, "RPBE": -31.4, "optB86b-vdW": -32.5}, "400 °C": {"r²SCAN": -13.8, "PBEsol": -13.6, "RPBE": -11.8, "optB86b-vdW": -12.4}, "800 °C": {"r²SCAN": -4.0, "PBEsol": -3.8, "RPBE": -2.7, "optB86b-vdW": -3.0}}}, "the lowest form, in r²SCAN": {"form": "The guest is on a site of Mo, 0.55 Å from its centre. Empty site: Mo (1.9 Å from the guest).", "guest's nearest atoms' distances, Å": {"Si": [2.68, 2.68, 3.02, 3.02], "Mo": [2.87, 2.87, 2.87, 2.87, 2.89, 3.24, 3.24, 3.24, 3.24]}, "guest's Bader charge, e": 0.35, "guest's Bader volume, Å³": 17.2, "guest's moment, μB": 0.0, "relaxation volume, Å³": -0.8, "atoms around the guest (x y z from it, Å)": "Si -0.72 0.00 -2.58; Si -0.72 0.00 2.58; Mo -0.67 -2.50 -1.23; Mo -0.67 -2.50 1.23; Mo -0.67 2.50 -1.23; Mo -0.67 2.50 1.23; Mo 2.89 0.00 0.00; Si 1.77 -2.45 0.00; Si 1.77 2.45 0.00; Mo 1.76 -1.23 -2.43; Mo 1.76 1.23 -2.43; Mo 1.76 -1.23 2.43; Mo 1.76 1.23 2.43"}, "the highest saddle, in r²SCAN": {"on a hop in which": "an atom of Mo moves 2.96 Å", "that atom's nearest atoms' distances, Å": {"Mo": [2.41, 2.49, 2.57, 3.05], "Si": [2.42, 2.51], "In": [2.83]}, "guest's nearest atoms' distances, Å": {"Si": [2.72, 2.81, 2.94, 2.97], "Mo": [2.78, 2.83, 2.88, 2.9, 2.92, 2.98, 3.13, 3.14, 3.19, 3.21]}, "guest's Bader charge, e": 0.28, "guest's Bader volume, Å³": 16.4, "guest's moment, μB": 0.0, "relaxation volume, Å³": 3.6, "atoms around the guest (x y z from it, Å)": "Si -0.88 -0.02 2.57; Mo 2.78 0.00 -0.03; Si -0.72 -0.08 -2.72; Mo -2.46 0.79 -1.14; Mo -0.84 -2.45 -1.25; Mo -0.83 2.50 1.21; Mo -0.83 -2.51 1.22; Si 1.62 -2.46 -0.02; Si 1.67 2.46 0.00; Mo -0.68 2.63 -1.23; Mo 1.60 1.22 2.40; Mo 1.60 -1.24 2.41; Mo 1.64 -1.23 -2.45; Mo 1.65 1.25 -2.46"}, "path": {"about": "Energies here are r²SCAN's with the quicker settings, over form A, which is the lowest with the final ones. These hops can be repeated without end, and each round advances the guest by 2.44 Å along [0 0 1] on average.", "forms": {"A": {"energy, eV": 0.0, "form": "The guest is on a site of Mo, 0.55 Å from its centre. Empty site: Mo (1.9 Å from the guest)."}, "B": {"energy, eV": 1.53, "form": "The guest is on a site of Mo, 0.02 Å from its centre. Empty site: Mo (4.5 Å from the guest)."}, "C": {"energy, eV": 1.49, "form": "The guest is on a site of Si, 0.14 Å from its centre. Empty or shared site: Mo (2.6 Å from the guest). An atom of Si (2.9 Å from the guest) stands on a site of Mo."}, "D": {"energy, eV": 1.21, "form": "The guest is on a site of Si, 0.21 Å from its centre. Empty or shared site: Mo (2.5 Å from the guest). An atom of Si (2.8 Å from the guest) stands on a site of Mo."}, "E": {"energy, eV": 1.28, "form": "The guest is on a site of Mo, 0.12 Å from its centre. Empty site: Mo (2.9 Å from the guest)."}}, "hops": [{"from": "A", "to": "B", "in which": "an atom of Mo moves 2.96 Å", "top, eV": 3.51}, {"from": "B", "to": "C", "in which": "an atom of Si moves 2.76 Å and the guest moves 2.58 Å", "top, eV": 2.9}, {"from": "C", "to": "D", "in which": "an atom of Mo moves 2.2 Å", "top, eV": 3.02}, {"from": "D", "to": "E", "in which": "an atom of Si moves 3.05 Å and the guest moves 2.48 Å", "top, eV": 3.18}, {"from": "E", "to": "E", "in which": "the guest moves 2.76 Å", "top, eV": 2.12}, {"from": "E", "to": "D", "in which": "an atom of Si moves 3.05 Å and the guest moves 2.48 Å", "top, eV": 3.18}, {"from": "D", "to": "C", "in which": "an atom of Mo moves 2.2 Å", "top, eV": 3.02}, {"from": "C", "to": "B", "in which": "an atom of Si moves 2.76 Å and the guest moves 2.58 Å", "top, eV": 2.9}, {"from": "B", "to": "A", "in which": "an atom of Mo moves 2.96 Å", "top, eV": 3.51}]}, "notes_on_the_results": {"doubts": ["A host atom's hop limits the path, and atoms can take wrong sites well under its top. Cycles with two host atoms on wrong sites weren't tried, so the barrier is an upper bound."]}, "run_times": ["r²SCAN relaxation of the perfect supercell, in our DFT code (128 atoms): 153 s on 16 vCPUs (Intel Xeon).", "r²SCAN single points at the full cutoff, on the fine mesh with a search for lower electronic states, and on the coarse mesh, in our DFT code, 8 runs (127 to 128 atoms): 42 to 60 s each on one H100.", "single points in PBEsol, RPBE, optB86b-vdW, in our DFT code, 4 runs (127 to 128 atoms): 11 to 57 s each on one H100.", "relaxations of a reference crystal or molecule in each functional, in our DFT code, 8 runs (1 to 8 atoms): 5 to 21 s each on 8 vCPUs (AMD EPYC).", "a search for forms and paths with the learned potential PET-MAD-S 1.6, which only proposes structures (127 atoms): 2,073 s on 8 vCPUs (AMD EPYC).", "a stretch of the search for the lowest path, which is many r²SCAN relaxations and elastic bands, in our DFT code (127 atoms): 350 s on one H100.", "a search for single sites' forms with the learned potential PET-MAD-S 1.6, which only proposes structures, 2 runs (127 to 128 atoms): 135 to 691 s each on 4 vCPUs (AMD EPYC).", "r²SCAN relaxations of one site, in our DFT code, 2 runs (127 to 128 atoms): 121 to 131 s each on 8 vCPUs (AMD EPYC, AMD EPYC 9755)."]}